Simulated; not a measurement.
{"formula": "Cu2O", "space_group": "Fd-3m", "property": "refractive index and optical absorption", "method": {"name": "r²SCAN by independent particles, moved to HSE06's gap, without excitons, local fields, phonons or spin–orbit coupling", "program": "dft", "known_error": "In our tests on 54 crystals with direct gaps over 1.2 eV, it missed the refractive index measured below the gap by 3% on average, while Abbe numbers were about a quarter too high, and absorption near the edge was often only half the measured."}, "notes": ["The onsets share the error of HSE06's gap. In our tests on 80 compounds of Cu or Ag, HSE06 missed the measured gap by 0.35 eV on average, and was usually too narrow.", "The remaining notes are on the crystal's structure and ground state.", "r²SCAN binds monovalent Cu in oxides too weakly against divalent Cu and the metal, by about 0.1 eV for each Cu atom in our test against measurement. So it makes Cu₂O unstable against CuO and Cu, though the real one is stable.", "r²SCAN puts Cu's and Ag's filled d levels too high, so such a compound's gap is typically 0.8 to 1.5 eV too narrow, and can close."], "caution": "Some of these results are doubtful; see the notes after them.", "values": {"refractive_index_at_long_wavelengths": 1.76, "electronic_permittivity": 3.09, "refractive_index_at_589_nm": 1.82, "abbe_number": null, "onset_of_direct_absorption_at_1_per_μm_eV": 4.36, "onset_above_band_gap_eV": 1.71, "onset_of_direct_absorption_at_10_per_μm_eV": 4.89, "direct_absorption_at_589_nm_per_μm": 0, "efficiency_of_an_ideal_solar_cell_0.5_μm_thick_by_direct_absorption_percent": 1.3}, "measured": ["Measured on Cu2O (Pn-3m): electronic permittivity 6.46.", "Measured on Cu2O (Pn-3m): electronic permittivity 6.25.", "Measured on Cu2O (Pn-3m): refractive index 2.85 (at 671 nm).", "Measured on Cu2O (cuprite, Pn-3m): refractive index 2.8.", "Measured on Cu2O (cuprite, Pn-3m): refractive index 2.849 (298 K, red light)."], "structure": {"origin_choice": 2, "cell": {"a": 8.374}, "sites": [["Cu", "16c", 0, 0, 0], ["O", "8a", 0.125, 0.125, 0.125]], "relaxed_in": "r²SCAN", "starting_structure": "a calculated one from the Open Quantum Materials Database"}, "ground_state": {"method": "r²SCAN", "program": "dft", "energy_above_hull_meV_per_atom": 241, "magnetic_order": "none"}, "notes_on_the_results": {"notes": ["Every transition is moved up by 1.37 eV, which makes the least direct gap 2.65 eV, as in HSE06. That is also its band gap.", "The transition across r²SCAN's least direct gap, at Γ, is forbidden or nearly so: its Kane energy 2|p|²/m is under 0.01 eV. No transition at that point up to 3.0 eV higher has a mean Kane energy of 1 eV.", "Direct absorption that is under 1 per μm, but can still matter in a thick piece, begins at the least direct gap of 2.65 eV.", "Up to 10 eV, the mean ε₂, smoothed, has a peak of 9.0 at 5.7 eV.", "The index rises by 0.0463 from 656 to 486 nm, for an Abbe number of 17.6, which doesn't count, since the crystal absorbs at or near those wavelengths.", "Sunlight (AM1.5G) offers 4.5 mA/cm² above the band gap of 2.65 eV, of which a film 500 nm thick on a mirror, with no reflection at its front, absorbs 0.6. With only the radiative loss of a perfect absorber with that gap, a film's efficiency would be 1.3%. That is as uncertain as the absorption near the edge.", "The shift exceeds the gap that it corrects, so the strength of the absorption near the edge is uncertain.", "Spin–orbit coupling, which is left out, narrows the band gap by 0.08 eV, and may move the onsets by as much.", "The remaining notes are on the crystal's structure and ground state.", "Another structure of this formula, a measured one (COD 9007497) in space group Pn-3m, lies 215 meV per atom below the crystal."]}, "run_times": {"this_property": ["HSE06 single point with band energies (6 atoms, 5×5×5 k-mesh, bands at 1 k-point): 19 s on 16 vCPUs (AMD EPYC).", "r²SCAN single point with independent-particle optics, 2 runs (6 atoms, 5×5×5 k-mesh): 6 s (1 k-point for the optics, 10 empty bands) and 25 s (28 empty bands) on 4 vCPUs.", "Together these used 7.1 vCPU-minutes."]}}